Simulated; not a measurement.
{"formula": "CaLaPdGa", "space_group": "Amm2", "property": "Bader charges", "method": {"name": "r²SCAN, with Bader's analysis of the density", "program": "our DFT code", "known_error": "In our tests on over 100 crystals, our DFT code's and VASP's mean charges of an element differed by 0.01 e in the median, and by about 0.3 e at most, in perchlorates, where our DFT code's match a calculation with all the electrons."}, "notes": ["A Bader charge is not an oxidation state: in a salt it's usually smaller, and in an alloy it also counts how the atoms share the space.", "Our own script averages the atoms' charges, and gives any maximum of the density on a bond between two like atoms of a non-metal or metalloid to those atoms.", "Electrons between the atoms, as in an electride, count as an atom's unless the density has a maximum there."], "structure": {"cell": {"a": 4.389, "b": 4.058, "c": 11.619}, "sites": [["Ca", "2a", 0, 0, 0], ["La", "2b", 0.5, 0, 0.2827], ["Pd", "2a", 0, 0, 0.7056], ["Ga", "2b", 0.5, 0, 0.57]], "relaxed_in": "r²SCAN", "starting_structure": "a calculated one from the Alexandria database"}, "values": {"mean_charges_e": {"Ca": 1.32, "La": 1.31, "Pd": -1.53, "Ga": -1.1}, "mean_basin_volumes_Å3": {"Ca": 15.5, "La": 26.0, "Pd": 31.3, "Ga": 30.6}}, "ground_state": {"method": "r²SCAN", "program": "our DFT code", "energy_above_hull_meV_per_atom": 65, "magnetic_order": "none"}, "run_times": {"this_property": ["Our DFT code, r²SCAN single point with Bader charges (4 atoms, 2,112 k-points): 53 s on 4 vCPUs (AMD EPYC)."]}}